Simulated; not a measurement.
{"formula": "Ba3SiAs4", "space_group": "Pnma", "property": "orbital make-up of the electronic states", "method": {"name": "r²SCAN+rVV10, with Löwdin's projections of the states", "program": "our DFT code", "known_error": "In our tests on 61 crystals, our DFT code and VASP agreed within 0.05 eV on a centre and 1 point on a share nine times in ten, but another choice of orbitals often changes a share by 10 to 60% of itself, and typically moves a centre by 0.1 eV, or by 0.3 for an early metal's d and 0.7 for a metal's p."}, "notes": ["Our DFT code projects the states on free atoms' orbitals, made orthogonal by Löwdin's method, and our own script averages over energy, so counts and shares are approximate.", "A shell's centre is the mean energy of the middle 80% of its filled states, over all its element's atoms, and its marks are the means around their 10% and 90% points. Its count includes its share of the bonds, so a formally empty shell has one too.", "Energies are from the valence-band top, and states are counted down to −17 eV. A shell may have gaps between its marks, so its centre is a mean and needn't be a level. Weight in a distant band can pull a mark far out, and the centre too.", "The shares of the highest filled and the lowest empty state are means over any states that are degenerate with them. Those within 0.3 eV can differ, since a flatter band nearby can outweigh that state.", "The rest of the states lies in shells that aren't named, such as most elements' outer s, or in no orbital, as between the atoms. Most metals' empty p shells aren't projected on, so their neighbours' counts and shares take in part of that weight.", "The empty d shell of Ba is projected on for the shares, and not for the counts.", "The d shell of Ba is wide enough to take in part of the neighbours' states, so its weight in the filled states can be too high.", "These states are calculated without spin–orbit coupling, which would split Ba 5p.", "The remaining notes are on the crystal's structure and ground state.", "The gap in r²SCAN+rVV10 is typically 20 to 30% too narrow, by our tests."], "structure": {"cell": {"a": 8.595, "b": 10.958, "c": 10.051}, "sites": [["Ba", "4c", 0.1645, 0.25, 0.0892], ["Ba", "8d", 0.0301, 0.547, 0.3126], ["Si", "4c", 0.2722, 0.25, 0.5545], ["As", "4c", 0.051, 0.25, 0.4184], ["As", "4c", 0.2146, 0.25, 0.7771], ["As", "8d", 0.1335, 0.551, 0.9709]], "relaxed_in": "r²SCAN+rVV10", "starting_structure": "a calculated one from the Alexandria database"}, "values": {"filled_shells": {"Ba 5p": {"electrons_per_atom": 6.0, "centre_eV": -13.03, "lower_mark_eV": -13.5, "upper_mark_eV": -12.1}, "Si 3p": {"electrons_per_atom": 2.5, "centre_eV": null, "lower_mark_eV": null, "upper_mark_eV": -1.9}, "As 4s": {"electrons_per_atom": 1.7, "centre_eV": -9.73, "lower_mark_eV": -12.3, "upper_mark_eV": -5.3}, "As 4p": {"electrons_per_atom": 4.3, "centre_eV": -1.66, "lower_mark_eV": -5.2, "upper_mark_eV": -0.3}}, "shares_within_0.3_eV_of_the_valence_band_top_percent": {"As 4p": 77, "Ba 5d": 16, "As 4s": 1, "Si 3p": 1, "the rest": 4}, "shares_within_0.3_eV_of_the_conduction_band_bottom_percent": {"As 4p": 36, "Ba 5d": 28, "Si 3p": 12, "As 4s": 7, "the rest": 17}, "shares_of_the_highest_filled_state_percent": {"As 4p": 77, "Ba 5d": 17, "Si 3p": 1, "the rest": 4}, "shares_of_the_lowest_empty_state_percent": {"Ba 5d": 34, "As 4p": 29, "Si 3p": 13, "As 4s": 9, "the rest": 15}}, "ground_state": {"method": "r²SCAN+rVV10", "program": "our DFT code", "energy_above_hull_meV_per_atom": 9, "magnetic_order": "none"}, "notes_on_the_results": {"notes": ["Part of Si 3p lies far down, among the s bands, which pull its lower mark down to −10.5 eV, and can pull its centre too, which comes out at −4.69 eV, so neither is given as a value.", "The highest energy at which Ba 5p holds most of the states is −12.65 eV, and the next band begins 0.65 eV above that."]}, "run_times": {"this_property": ["Our DFT code, r²SCAN+rVV10 single point with density of states, 2 runs (32 atoms, 3×3×3 k-mesh, 210-point k-mesh for the density of states): 3.1 to 3.5 min each on 16 vCPUs (AMD EPYC).", "Of these, the runs added for the analysis of the shells (methods run: r²SCAN+rVV10) used 50 vCPU-minutes.", "Of these, the runs added for the analysis of the band edges (methods run: r²SCAN+rVV10) used 56 vCPU-minutes.", "A calculation may also rest on runs that weren't added for it."]}}